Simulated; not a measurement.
{"formula": "Ba4SnI4", "space_group": "C2/m", "property": "band gap under pressure", "method": {"name": "r²SCAN+rVV10, from cells of slightly less and more volume with the shape and atoms relaxed, at 0 K", "program": "dft", "known_error": "In our tests of r²SCAN on nine mostly stiff crystals without moments, the gap's dE/d ln V was on average 1.0 eV from the measured one and its dE/dP 7 meV per GPa, though a soft crystal's error per GPa can be many times that."}, "notes": ["The slopes leave out spin–orbit coupling, which can change them."], "caution": "Some of these results are doubtful; see the notes after them.", "values": {"gap_slope_with_pressure_meV_per_GPa": null, "gap_slope_with_log_volume_eV": null, "least_direct_gap_slope_with_log_volume_eV": null, "hydrostatic_bulk_modulus_GPa": null}, "structure": {"cell": {"a": 16.791, "b": 5.067, "c": 11.564, "beta": 116.97}, "sites": [["Ba", "4i", 0.1825, 0, 0.2852], ["Ba", "4i", 0.415, 0, 0.1099], ["Sn", "2a", 0, 0, 0], ["I", "4i", 0.2084, 0, 0.8061], ["I", "4i", 0.3904, 0, 0.575]], "relaxed_in": "r²SCAN+rVV10", "starting_structure": "a calculated one from the Alexandria database"}, "ground_state": {"method": "r²SCAN+rVV10", "program": "dft", "energy_above_hull_meV_per_atom": 18, "band_gap_eV": 0.32, "band_gap_with_spin_orbit_eV": 0.3, "magnetic_order": "none"}, "notes_on_the_results": {"notes": ["Under pressure the structure rearranges, with atoms moving by up to 0.07 Å, so the numbers that follow may be far off, and don't count as results. With 1% less and more volume (steps of 0.01 in ln V), and the shape and atoms relaxed, the pressure changes by +0.06 and −0.10 GPa, which is a bulk modulus of 7.9 GPa. Each 1% of volume changes a by −0.18%, b by 0.04% and c by 1.85%, and the angles too. The r²SCAN+rVV10 gap changes by −7 meV when squeezed and by +8 meV when stretched, so dE/d ln V is 0.76 eV and dE/dP is −96.4 meV per GPa. The least direct gap changes by −5 meV when squeezed and by +5 meV when stretched, so its dE/d ln V is 0.50 eV and its dE/dP is −63.7 meV per GPa.", "Its elastic constants didn't settle whether the structure is mechanically stable, and these results are for it with its symmetry kept.", "The remaining notes are on the crystal's structure and ground state.", "In r²SCAN+rVV10, a gap as narrow as this crystal's is often half the real one, or less."]}, "run_times": {"this_property": ["r²SCAN+rVV10 relaxation in a fixed cell, 9 runs (9 atoms, 108 k-points): from 10 s (3 steps) to 67 s (4 steps) on 16 vCPUs, summing to 4.5 min.", "r²SCAN+rVV10 single point with band energies, 3 runs (9 atoms, 54 k-points): from 8 s to 11 s (both of those: bands at 34 k-points) on 16 vCPUs (Intel Xeon), summing to 28 s.", "Together these used 79 vCPU-minutes."]}}